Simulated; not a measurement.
{"fragment": "BH2", "formula": "BH2", "covered_by": "Cl*, 4 in the cell, or 4.0 a nm²", "face": "Rh(111)", "about": "Part of a network of reactions for the thermal atomic layer deposition of Rh on itself. The slab was cut from the crystal at rev-vdW-DF2's lattice (a = 3.811 Å), and is 6.6 Å thick, with its lowest 50% of atoms held. In rev-vdW-DF2's tests of this slab with Cl, CO and an adatom, a finer k-mesh than the energies' moved an energy of adsorption by up to 0.01 eV (0.6%), a wider cell (where the site was the same) by 0.04 eV (2.1%), and more held layers by 0.06 eV (3.0%), where the percentages are of those energies' mean size. The clean slab has no moment in rev-vdW-DF2, but r²SCAN+rVV10 has a magnetic state that is 3 meV an atom lower, which isn't used.", "method": "Plane-wave PAW DFT in our DFT code. rev-vdW-DF2 made the structures and vibrations, from starts that learned potentials proposed, and r²SCAN+rVV10, optB88-vdW and RPBE are single points on those structures. optB88-vdW is close kin to rev-vdW-DF2, so their agreement shows little. RPBE has no dispersion, so it binds large fragments too weakly, to the slab and to each other. A star marks what is adsorbed. Energies are electronic, with no zero-point energy unless they say so. PET-MAD ran with D3 dispersion. The slab is Rh64, with its lowest 32 atoms held, in a cell of 1.01 nm² by 22.5 Å, with a dipole correction. Its k-mesh is 2×2 shifted for structures and 3×3 shifted for energies, which are extrapolated from a Gaussian smearing of 0.2 eV. Each energy had a search for lower electronic states. rev-vdW-DF2's also tested for a magnet, and the other methods have spin only where it found one. In a bond or a structure the slab's atoms are marked (s) and the layer's (l), and z is from the slab's highest atom under the layer alone. Atoms count as bonded within 1.22 times the sum of their covalent radii plus 0.1 Å, and hollows of different stacking aren't told apart. Wavenumbers are with the slab held still, so by the reduced mass the stretch of a bond to one of its atoms is too low, by up to about half where that atom is much the lighter. The layer is held still too, so the stretch of a heavy atom's bond to one of its light atoms can be several times too low. The layer's copies are spectators, and whatever the equation names is added to them. Every structure has that same count, which stay whole on the slab but are arranged anew, and its energy is taken against the layer alone, as its own search arranged it, which needn't be the lowest way. What is added can squeeze the spectators into the rest of a small cell, which can cost more than on a wide face at this coverage. Only a metal atom that is added, bare or in a complex, may bond to spectators, and not if one of its ligands is their like. Any other bond to one counts as another species, and so as another step. Whether such a layer would form, or last at a process's temperature, isn't tested here.", "the_layer_alone_in_rev-vdW-DF2": {"copies_by_their_bonds": {"Cl to 3 Rh": 4}}, "known_errors": ["Against 9 binding energies of H, O and small molecules on Ru, Rh and Ir, derived from measurements, the mean absolute error was 0.33 eV (29% of the mean size) in rev-vdW-DF2, 0.49 (43%) in r²SCAN+rVV10, 0.33 (29%) in optB88-vdW and 0.29 (25%) in RPBE. In rev-vdW-DF2, all of them were too strong. RPBE's error is mostly that of NH₃ and two alkanes, which it binds too weakly or not at all. In rev-vdW-DF2, 7 differences between them of over 0.2 eV (0.61 on average) were 25% off, and 100% had the right sign. So rev-vdW-DF2 missed our pass mark (0.2 eV and 25%, with differences under 50% off and 85% right in sign). Trends between faces are barely tested. No measured case had a halogen, a precursor or a large ligand, or was on Mo or a compound.", "That check is of clean faces. Among spectators only two values were checked, water's binding among O on Ru and CO's barrier to burning among O on Rh (with 0.44 of a layer, against the measured 0.5), and the mean absolute error was 0.18 eV (20% of the mean size) in rev-vdW-DF2, 0.33 (37%) in r²SCAN+rVV10, 0.18 (21%) in optB88-vdW and 0.27 (30%) in RPBE. These are too few for a pass.", "A lower arrangement may exist. A fragment that is no step's reactant has seldom had such a start.", "Of 161 random states and tops on covered faces, a search twice as long from another seed found one lower by over 0.1 eV for 29 (18%), by 1.12 eV at most, and only a higher one for 25. It found one for 1 of the 2 that had none.", "In 14 random cases with no spin in the narrower cells, VASP's r²SCAN+rVV10 gave the saddles' heights over their two ends within 0.008 eV of this program's on average (1.0% of their mean size), and 0.04 eV at worst."], "search": "The learned potential PET-MAD relaxed 72 starts, and then 32 changes to the lowest. One more had DFT's state on the clean face, held while the spectators settled. Some were set aside, as it bonded to a spectator (6 starts); a spectator rose out of contact with the slab (4 starts); it broke up (1 start). Another learned potential relaxed the lowest again. DFT relaxed 4 of the proposed structures.", "reaction": "BH3(g) → BH2* + 0.5 H2(g)", "its_energy_eV": {"covered": {"rev-vdW-DF2": -2.08, "r²SCAN+rVV10": -2.28, "optB88-vdW": -1.89, "RPBE": -1.51, "range": "0.77 eV, 40% of their mean size (0.39 eV without RPBE)", "signs": "agree"}, "clean": {"rev-vdW-DF2": -2.29, "r²SCAN+rVV10": -2.53, "optB88-vdW": -2.11, "RPBE": -1.83}}, "rise_from_the_clean_face_eV": {"rev-vdW-DF2": 0.21, "r²SCAN+rVV10": 0.25, "optB88-vdW": 0.22, "RPBE": 0.32, "range": "0.11 eV, 44% of their mean size (0.04 eV without RPBE)", "signs": "agree"}, "in_rev-vdW-DF2": {"bonded": "B to 3 Rh; H to 1 Rh", "bonded_on_the_clean_face": "B to 3 Rh; H to 1 Rh", "bonds_to_the_slab_Å": {"B1–Rh(s)": [2.09, 2.09, 2.14], "H3–Rh(s)": [1.64]}, "own_bonds_Å": {"B1–H2": 1.21, "B1–H3": 1.48}, "bader_charge_e": 0.14, "bader_charges_e": {"B1": 0.85, "H2": -0.54, "H3": -0.17}, "work_function_eV": {"the_layer_alone": 5.21, "with_it": 5.26}, "wavenumbers_cm-1": "298 330 431 510 563 634 950 1828 2509", "to_the_nearest_spectators_Å": ["H3–Cl(l) 3.22", "B1–Cl(l) 3.37", "H3–Cl(l) 4.13"], "structure_Å": "B1 0.00 0.00 1.45; H2 -0.26 0.23 2.61; H3 1.19 -0.84 1.68; Rh(s) 1.27 -0.86 0.04; Rh(s) -0.09 1.53 0.03; Rh(s) -1.43 -0.83 0.09; Cl(l) 4.00 0.73 1.85; Cl(l) -2.89 -1.68 1.87; Cl(l) -0.08 -4.76 1.89"}, "run_times": ["a search for a fragment's layers with the learned potential PET-MAD (80 atoms): 1,320 s on 16 vCPUs (AMD EPYC).", "anneals by molecular dynamics, and relaxations with a learned potential, and not DFT (68 atoms): 90 s on one shared H100.", "relaxations with a learned potential, and not DFT, 2 runs (68 to 71 atoms): 1 s each on one shared H100.", "rev-vdW-DF2 relaxation of a slab in our DFT code, 8 runs (68 to 71 atoms): 31 to 201 s each on 16 vCPUs (AMD EPYC, Intel Xeon).", "rev-vdW-DF2 single point on a slab in our DFT code, with a search for lower electronic states, 3 runs (68 to 71 atoms): 21 to 364 s each on 16 vCPUs (AMD EPYC, Intel Xeon).", "a search for a fragment's poses with the learned potential PET-MAD (67 atoms): 87 s on 16 vCPUs (AMD EPYC).", "a search for a fragment's poses among spectators with the learned potential PET-MAD (71 atoms): 173 s on 16 vCPUs (Intel Xeon).", "a search for spectators' places around a held fragment with the learned potential PET-MAD (71 atoms): 83 s on 16 vCPUs (Intel Xeon).", "r²SCAN+rVV10 single point on a slab in our DFT code, with a search for lower electronic states, 2 runs (68 to 71 atoms): 103 to 157 s each on 16 vCPUs (AMD EPYC).", "optB88-vdW single point on a slab in our DFT code, with a search for lower electronic states, 2 runs (68 to 71 atoms): 36 to 54 s each on 16 vCPUs (AMD EPYC).", "RPBE single point on a slab in our DFT code, with a search for lower electronic states, 2 runs (68 to 71 atoms): 30 to 112 s each on 16 vCPUs (AMD EPYC, Intel Xeon).", "rev-vdW-DF2 force constants of an adsorbate by finite differences in our DFT code (71 atoms): 274 s on 16 vCPUs (AMD EPYC)."]}